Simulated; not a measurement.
{"property": "adsorption energy", "adsorbate": "SiH2I2", "adsorbate_name": "diiodosilane", "adsorbate_formula": "H2I2Si", "surface": "bare C54-TiSi₂(001)", "series": ["Adsorption of the disubstituted silanes, SiH2X2, on bare C54-TiSi₂(001), changing the group X", "Adsorption of SiH2I2 on bare silicides and aluminides, changing the compound"], "definition": "The energy of the slab with one adsorbate, less those of the relaxed clean slab and the free adsorbate, so that a negative one means binding. It has no zero-point, thermal or spin–orbit term.", "method": "Plane-wave PAW DFT, with a dipole correction and Gaussian smearing of 0.2 eV, extrapolated to none. r²SCAN+rVV10 relaxed the slabs at a cutoff of 570 eV with a shifted 2×2 mesh, and their energies are single points with a Γ-centred 3×3 mesh. rev-vdW-DF2, vdW-DF2 and optB88-vdW each relaxed the lowest structure and its references again, with no search of its own (so a looser form may be lower in it) and with the slab scaled to its own lattice, at 510 eV (570 for vdW-DF2 and optB88-vdW). The free adsorbate is in a box, at Γ with 0.01 eV of smearing. The DFT code's cutoffs are the middle of a smooth edge, and its single points have its search for lower electronic states. The slab's runs have no spin.", "slab": "The slab was cut from the bulk crystal, with 4 atomic layers. The lowest 2 are held at the bulk's places. Its cell has 32 Ti and 64 Si, and one adsorbate on one side, which is 0.64 per nm².", "search": "The learned potential PET-MAD with D3 and another learned potential proposed poses from 208 starts and 48 further moves. DFT took a few steps in 13 trials, and went on to relax 6. The search was for the whole molecule, and didn't look for its reactions, whose products may lie much lower. Starts were put in contact, so a barrier may lie between the gas and a structure here.", "known_errors": "This sort of face wasn't checked against measurements. On others r²SCAN+rVV10 mostly bound small adsorbates too strongly, with mean errors of 23% for atoms, radicals and CO on bare metals, 31% for other molecules there and 41% on bare conducting compounds. Against the RPA on its own structures, on Cu, Ru, Mo and TiN, r²SCAN+rVV10 bound molecules more strongly by 0.42 eV on average (44%, in 38 cases), and atoms and radicals by 0.45 eV (12%, in 17). rev-vdW-DF2 did so by 21% and 13%. In 70 random cases, two searches that were at least as thorough as this one differed by over 0.05 eV in five (by up to 1.2 eV, or about 50%), and in a sixth only one of them found a minimum with the molecule whole. So a lower structure is missed in a few per cent or more. In 25 cases, 1.3 to 2 times the area moved the energy by 0.02 eV on average (1%), and 0.19 at most. On ten metallic faces two more held layers moved CO's and O's energies by 0.06 eV on average (2%), and by 0.13 at most.", "notes": ["This four-layer slab takes a slight (2×1) distortion, which is calculated and not a measured one.", "The energies here count from a higher, metastable form."], "adsorption_energy_eV": {"r²SCAN+rVV10": -1.37, "rev-vdW-DF2": -1.4, "vdW-DF2": null, "optB88-vdW": -1.44}, "why_null": {"vdW-DF2": "The slab doesn't keep its form in that functional, where atoms of the clean one moved by up to 1.0 Å."}, "agreement": "The 3 functionals agree on the sign. They span 0.07 eV, or 5% of r²SCAN+rVV10's value.", "lower_product_from_another_start": {"about": "So in r²SCAN+rVV10 the whole adsorbate is at best metastable. The barrier to this wasn't calculated and may be high, and other products may lie lower.", "binding": "It is split into SiH2 (bonded to the surface's Si and Ti) and 2 × I (bonded to the surface's Ti). Within the adsorbate 2 I–Si bonds opened. Within the slab 1 Si–Si bond opened.", "energy_from_the_same_zero_eV": {"r²SCAN+rVV10": -3.9, "rev-vdW-DF2": -3.78, "vdW-DF2": null, "optB88-vdW": -3.79}, "why_null": {"vdW-DF2": "The slab doesn't keep its form in that functional, where atoms of the clean one moved by up to 1.0 Å."}}, "log10_of_the_desorption_rate_per_s": {"about": "Only an estimate, which takes the binding energy for the barrier. Its prefactor of 1e16 per second is assumed, and could be off by two or three powers of ten. Each 0.1 eV of error in the energy is about another, and r²SCAN+rVV10 mostly binds too strongly, so the true rate is probably higher, and may lie outside the range. A reaction may come first.", "150 °C": {"r²SCAN+rVV10": 0, "range_over_the_functionals": [-1, 0]}, "300 °C": {"r²SCAN+rVV10": 4, "range_over_the_functionals": [3, 4]}}, "in_r²SCAN+rVV10": {"geometry": {"about": "A bond here is a distance within 0.4 Å of the sum of two covalent radii, or 0.3 Å with H.", "binding": "2 of its I are each bonded to 1 Ti of the surface.", "bonds_to_the_surface": {"adsorbate I (which had bonds to 1 Si) to surface Ti": {"ang": [2.91, 2.92], "bond_index_ICOBI": [0.32, 0.32]}}, "height_of_its_lowest_I_over_the_outermost_Si_and_Ti_ang": 2.94, "its_most_changed_bonds_free_and_adsorbed_ang": {"I–Si": [[2.435, 2.5], [2.435, 2.498]], "Si–H": [[1.475, 1.482], [1.475, 1.48]]}, "largest_move_in_the_slab_but_for_H_ang": {"Ti": 0.06}, "shortest_distance_to_its_periodic_images_ang": 8.72}, "parts_of_the_energy_eV": {"straining_the_slab": 0.06, "straining_the_adsorbate": 0.06, "joining_the_two_in_those_shapes": -1.49}, "rVV10's_term_within_the_whole_eV": -0.47, "bader_charges_e": {"net_on_the_adsorbate's_atoms": -0.15, "at_its_closest_bonds_before_and_after": {"adsorbate I (which had bonds to 1 Si)": [-0.59, -0.53], "surface Ti": [1.23, 1.25]}}, "dipole_of_the_free_adsorbate_debye": 0.78, "work_function_clean_and_covered_eV": [3.84, 3.44], "d_band_centre_of_the_clean_site_from_the_fermi_level_eV": {"Ti": 0.96}, "vibrations": {"about": "Harmonic and unscaled. The slab is fixed but for atoms bonded to the adsorbate (unless 6.5 or more times as heavy as their partner), so some modes are partly the slab's. The zero-point change is with all of it fixed. The adsorbed list has only modes with over 12% of their kinetic energy on the adsorbate, so it may lack the I–Ti stretching against the surface, in which mostly the slab's lighter atom moves. Modes against the surface are rough, and those under 100 cm⁻¹ aren't listed.", "free_per_cm": [2261, 2242, 929, 792, 664, 497, 395, 326], "adsorbed_per_cm": [2231, 2193, 864, 715, 625, 404, 334, 263, 101], "change_of_zero_point_energy_on_adsorption_eV": -0.01}, "other_relaxed_structures": [{"binding": "2 of its I are each bonded to 1 Ti of the surface.", "closest_bonds": ["adsorbate I (which had bonds to 1 Si) to surface Ti, 2.94 Å", "adsorbate I (which had bonds to 1 Si) to surface Ti, 2.95 Å"], "energy_from_the_same_zero_eV": -1.22}], "structure": {"about": "In Å, from the slab's nearest atom, with z along the outward normal.", "cell_ang": [[12.547, 0.0, 0.0], [-1.763, 12.492, 0.0], [0.0, 0.0, 27.0]], "adsorbate": ["Si -2.54 0.21 3.57", "H -2.57 0.27 5.05", "H -3.02 1.47 2.95", "I -4.11 -1.61 2.90", "I -0.14 -0.07 2.91"], "nearest_atoms_of_the_slab": ["Ti 0.00 0.00 0.00", "Ti -4.30 -1.62 0.00", "Si -2.66 0.73 -0.11", "Ti -3.57 3.14 -0.06", "Si -5.19 0.84 -0.07", "Si -0.85 2.71 0.02", "Si 0.89 -2.45 -0.07", "Si -1.63 -2.37 -0.10", "Si -3.47 -4.33 0.02", "Si -6.20 -3.58 0.01"]}}, "as_the_other_functionals_relaxed_it": {"rev-vdW-DF2": {"lattice_longer_by_percent": 0.6, "bond_from_its_I_to_Ti_ang": 2.86}, "optB88-vdW": {"lattice_longer_by_percent": 1.0, "bond_from_its_I_to_Ti_ang": 2.89}}, "orbital_levels_from_the_vacuum_eV": {"about": "An empty level within 1.2 eV of the vacuum is left out.", "r²SCAN+rVV10": {"free_adsorbate": {"highest_filled": -6.93, "lowest_empty": -2.03}}}, "runs_below": "They are those on the slab with its adsorbate, and any that ran out of memory. The references' had like inputs, and are left out with their warnings. The first steps were stopped after six on purpose, which the DFT code can call a failure.", "run_times": ["relaxations with a learned potential, and not DFT (101 atoms): 17 s on one shared H100.", "search for poses with the learned potential PET-MAD-S 1.6.0 and D3 (101 atoms): 833 s on 16 vCPUs (Intel Xeon).", "r²SCAN+rVV10 first steps from several poses in the DFT code, 4 runs (101 atoms): 378 to 1,557 s each on 8 vCPUs (AMD EPYC, Intel Xeon).", "r²SCAN+rVV10 relaxation, 4 runs (101 atoms): 136 to 794 s each on 8 vCPUs (AMD EPYC, Intel Xeon).", "r²SCAN+rVV10 forces at displaced structures, for vibrations, in the DFT code (101 atoms): 2,293 s on 8 vCPUs (AMD EPYC).", "r²SCAN+rVV10 single point, 3 runs (101 atoms): 210 to 388 s each on 16 vCPUs (AMD EPYC).", "rev-vdW-DF2 relaxation, 2 runs (101 atoms): 124 to 246 s each on 8 vCPUs (AMD EPYC).", "rev-vdW-DF2 single point, 2 runs (101 atoms): 65 to 238 s each on 16 vCPUs (AMD EPYC, Intel Xeon).", "vdW-DF2 relaxation, 2 runs (101 atoms): 516 to 705 s each on 8 vCPUs (AMD EPYC).", "vdW-DF2 single point, 2 runs (101 atoms): 86 to 173 s each on 16 vCPUs (AMD EPYC, Intel Xeon).", "optB88-vdW relaxation, 2 runs (101 atoms): 296 to 636 s each on 8 vCPUs (AMD EPYC, Intel Xeon).", "optB88-vdW single point, 2 runs (101 atoms): 85 to 124 s each on 16 vCPUs (AMD EPYC, Intel Xeon)."]}